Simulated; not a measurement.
{"formula": "GaWMoO6", "space_group": "Pc", "property": "a calculation that gave no result", "of": {"calculation": "the spins' linear response", "settings": {"transition": "Néel", "functional": "r2SCAN"}}, "method": {"name": "the spins' linear response, for the crystal as relaxed in r²SCAN+U (U = 3 eV on W and 2.7 eV on Mo)", "program": "dft"}, "notes": ["The remaining notes are on the crystal's structure and ground state.", "The gap in r²SCAN+U may be too narrow, but a U on Mo or W can also open a gap in a crystal that is really a metal.", "The magnetic orders were compared without spin–orbit coupling, which is strong on W, and can change which is lowest.", "r²SCAN+U can choose the wrong magnetic order, or give one to a crystal that really has none.", "With a U, an order of the d orbitals can distort a crystal far more than it really does."], "caution": "The crystal's structure or ground state is in some doubt; see the notes after the results.", "structure": {"cell": {"a": 4.598, "b": 4.6, "c": 10.345, "beta": 115.74}, "sites": [["Ga", "2a", 0, 0.2484, 0], ["W", "2a", 0.3285, 0.2532, 0.3336], ["Mo", "2a", 0.665, 0.247, 0.6641], ["O", "2a", 0.0444, 0.0411, 0.838], ["O", "2a", 0.2966, 0.4573, 0.4951], ["O", "2a", 0.3586, 0.0571, 0.1658], ["O", "2a", 0.6353, 0.4482, 0.8342], ["O", "2a", 0.7005, 0.0561, 0.4988], ["O", "2a", 0.9744, 0.4424, 0.1663]], "relaxed_in": "r²SCAN+U (U = 3 eV on W and 2.7 eV on Mo)", "starting_structure": "a calculated one from the Alexandria database"}, "ground_state": {"method": "r²SCAN+U", "program": "dft", "energy_above_hull_meV_per_atom": 33, "magnetic_order": "antiferromagnetic"}, "notes_on_the_results": {"notes": ["The calculation in r²SCAN gave no ordering temperature. The response leaves out the U with which the crystal was relaxed. In this calculation its electrons settled in a metallic state, which is probably not their lowest, so there are no values.", "The remaining notes are on the crystal's structure and ground state.", "The crystal's relaxation began in space group P4_2nm with 18 atoms in the primitive cell, and didn't keep that symmetry.", "A U works against bonds between atoms of Mo or W, and favours moments in their place: in our tests with r²SCAN, it removed the pairs of MoO₂'s measured structure, and took the real La₂Mo₂O₇ from 9 to 67 meV per atom above the hull. Here such atoms have moments and lie near enough to bond, so those moments, the structure and any gap may be false, and the crystal may seem more stable than it is."]}, "run_times": {"this_calculation": ["r²SCAN single point (36 atoms, 48 k-points, spin-polarised, light settings): 74 s on 16 vCPUs (AMD EPYC)."]}}